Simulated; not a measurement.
{"material": "amorphous Zn₅₀Al₃₄Ga₁₆ oxide", "family": "amorphous oxide semiconductors", "design": {"base": "Zn", "second": "Ga", "second_percent": 16, "third": "Al", "third_percent": 34, "fourth": null, "fourth_percent": 0}, "nominal_atomic_percent": {"Al": 15.11, "Ga": 7.11, "O": 55.56, "Zn": 22.22}, "method": "The learned potential PET-MAD-S 1.6 cooled 6 melts of about 99 atoms (starting temperature 3100 to 3300 K) at 67 to 73 K/ps, with its pressure corrected to DFT's, to 45% of their starting temperature, and then to 300 K in a few ps. r²SCAN+rVV10 then relaxed each glass's atoms and volume at 0 K. Springs kept the hot anions from pairing. So fast a quench leaves more disorder than a real glass has, and the composition may really crystallise or unmix. VASP then calculated the cells in r²SCAN+rVV10 at one k-point, without spin. A cell counts as relaxed if no force is over 0.15 eV/Å. A learned potential proposes how the ions follow a strain or a field, and directions in which it slides are pinned. That can leave one cell's modulus a fifth too high. The moduli are Voigt's averages, an upper bound. Neighbours are counted within 1.32 times the cation's usual distance to its three nearest anions, and their means are over the cations. The mean bond length averages each kind of bond's median. The formation energy is from the elements' crystals and molecules, whose runs had their own cutoff and k-meshes, with no correction. The electrons' responses are plain r²SCAN's. The spectrum is of independent electrons on a finer mesh, with the empty bands raised by HSE06's shift. Tauc's line is fitted where α is 30,000 to 200,000 per cm, and no gap is given where it ends well below the cells' lowest transitions. The index is at 633 nm, from ε∞ in a finite field, with that spectrum's dispersion.", "check_against_measurements": {"summary": "Against measurements on dense films and bulk glasses of oxides and oxynitrides, this method's mean error, and its root-mean-square error in a change, were: density 1% low and 5% (45 cases); Young's modulus 18% low and 21% (29 cases); index 1% high and 3% (34 cases); dielectric constant κ 3% low and 37% (76 cases); Tauc gap 13% low and 23% (31 cases, and 1 with no value). Over amorphous materials of all sorts, they were 1% high and 2% for 50 bond lengths, and 1% high and 13% for 53 coordination numbers. No formation energy or thermal conductivity was compared.", "properties": {"density": {"bar": "met", "least_change_taken_as_resolved": "12%"}, "Young's modulus": {"bar": "missed, with an error in a change of 21% (23% among films), against a bar of 11% and 64% for predicting no change", "least_change_taken_as_resolved": "26%"}, "refractive index": {"bar": "missed, with an error in a change of 4.1% among films, against a bar of 3.5% and 19% for predicting no change", "least_change_taken_as_resolved": "7%"}, "dielectric constant κ": {"bar": "missed, with an error in a change of 37% (45% among films), against a bar of 15% and 90% for predicting no change", "least_change_taken_as_resolved": "57%"}, "mean bond length": {"bar": "missed, with an error in a change of 2.7% among films, against a bar of 2% and 22% for predicting no change", "least_change_taken_as_resolved": "4%"}, "mean coordination number": {"bar": "missed, with an error in a change of 13% (15% among films), against a bar of 10% and 69% for predicting no change", "least_change_taken_as_resolved": "17%"}}}, "density_g_per_cm3": {"mean": 4.6, "standard_error": 0.065, "cells": 6}, "youngs_modulus_gpa": {"mean": 113.947, "standard_error": 6.353, "cells": 5}, "refractive_index": {"mean": 1.847, "standard_error": 0.008, "cells": 4}, "static_dielectric_constant": {"mean": 10.461, "standard_error": 0.508, "cells": 4}, "mean_coordination": {"mean": 4.311, "standard_error": 0.071, "cells": 6}, "mean_bond_length_angstrom": {"mean": 1.902, "standard_error": 0.009, "cells": 6}, "formation_energy_ev_per_atom": {"mean": -2.258, "standard_error": 0.006, "cells": 6}, "reuss_lower_bound_on_youngs_modulus_gpa": 105.241, "neighbours": {"Al": {"O": {"number": 4.3, "median_distance_angstrom": 1.783}}, "Ga": {"O": {"number": 4.405, "median_distance_angstrom": 1.876}}, "O": {"Al": {"number": 1.173, "median_distance_angstrom": 1.783}, "Ga": {"number": 0.561, "median_distance_angstrom": 1.876}, "Zn": {"number": 1.715, "median_distance_angstrom": 1.993}}, "Zn": {"O": {"number": 4.288, "median_distance_angstrom": 1.993}}}, "notes_on_the_results": {"remarks": ["Cell 1 gave no elastic constants. They came out unstable, which this method's noise can cause.", "HSE06's highest filled and lowest empty levels at Γ, which may be a defect's, lie 3.50, 3.42, 3.52, 3.50 eV apart in the cells. It puts the six levels on each side of the gap 1.30 eV further apart, on average, than r²SCAN does.", "No Tauc gap is given, since the fitted line ends below the cells' lowest transitions.", "The cells' own indices are 1.847, 1.841, 1.832, 1.869, and those cells' mean density is 4.627 g/cm³."]}, "run_times": ["melt and quench on the learned potential PET-MAD-S 1.6 (with VASP's single points, to correct its pressure), 6 runs (99 atoms): 2,118 to 3,341 s each on 16 vCPUs (AMD EPYC, Intel Xeon).", "r²SCAN+rVV10 relaxation in VASP, 6 runs (99 atoms): 461 to 2,356 s each on 16 vCPUs (AMD EPYC, Intel Xeon).", "r²SCAN response to a field in VASP, 4 runs (99 atoms): 1,636 to 2,398 s each on 16 vCPUs (AMD EPYC).", "r²SCAN+rVV10 force constants in VASP, 4 runs (99 atoms): 1,288 to 1,341 s each on 16 vCPUs (AMD EPYC, Intel Xeon).", "r²SCAN+rVV10 elastic constants in VASP, with no result: 1,596 s on 16 vCPUs (Intel Xeon).", "HSE06 levels in VASP, 4 runs (99 atoms): 215 to 334 s each on 16 vCPUs (AMD EPYC, Intel Xeon).", "r²SCAN optical spectrum in VASP, 4 runs (99 atoms): 1,592 to 1,666 s each on 16 vCPUs (AMD EPYC).", "r²SCAN+rVV10 elastic constants in VASP, 5 runs (99 atoms): 1,778 to 2,843 s each on 16 vCPUs (AMD EPYC, Intel Xeon)."]}